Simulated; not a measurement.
{"film": "amorphous In–Ga oxide (In:Ga = 1:2)", "defect": "one added H", "method": "Plane-wave PAW DFT in VASP 6.6.1, with the potentials In_d, Ga_d_GW, Zn, O and H, at 450 eV, in a periodic amorphous cell of about 72 metal atoms, made self-consistent at the one k-point (¼, ¼, ¼). Each run begins with a rough one in PBEsol, which in a charged cell gives a BRMIX warning, as it starts from neutral atoms. Every run is a single point at a structure that r²SCAN relaxed in our DFT code, in a cell that a learned potential had quenched. A defect's structure is a minimum from a search about one site. It needn't be the lowest there, nor its charge the stable one. The cell has one defect for about 100 O, and a uniform background cancels any charge. Its O are matched to the perfect film's by the least movement, which also names any vacant site, and a distance from the defect is from the nearest of that site and its H. r²SCAN and LAK are meta-GGAs, and HSE06 is a screened hybrid. A quadrupole coupling, as NMR sees it, is C_Q = eQV_zz/h, where V_zz is the largest principal value in size of the electric field gradient at the nucleus, with the atoms at rest and no spin. η is that tensor's asymmetry, from 0 to 1, and near 1 the sign of C_Q means little. Q is 2.85783 for ²H, −25.58 for ¹⁷O, 772 for ¹¹⁵In, 107 for ⁷¹Ga and 122 for ⁶⁷Zn, in mb (Pyykkö, Mol. Phys. 116, 1328, 2018), the last good to 8%. The cores are frozen, so their polarisation is left out. The atoms described are any H, any hydroxyl's O, the nearest metal to any H on metal and, where electrons are trapped, the nearby metal or pair of metals whose spheres gain most s electrons in r²SCAN. Beside an H, those must also match the metals that hold the electrons in our DFT code. If that leaves no O or no metal, the most changed one is added, which is that within 4 Å whose 1s level the defect moves most, up or down. In, Ga and Zn count as bonded to O within 2.65, 2.35 and 2.5 Å, and to H within 2.45, 2.2 and 2.25, and H to O within 1.3.", "film's_making": "The film is modelled by 8 cubic, periodic and stoichiometric cells of 180 atoms, with no surface and no hydrogen of their own. A learned potential cooled each from a melt, at 10 K/ps from 1,900 to 700 K, at no pressure. r²SCAN relaxed the cells to zero pressure, though a cube keeps a shear stress of about 1 GPa, and aged them: it put a vacancy (neutral, and +2) or a proton at each O, or a hydride beside each metal atom, relaxed, undid that and relaxed again, and kept any form that was over 0.04 eV lower with no O–O or metal–metal bond. A wider search can still find lower ones. A sputtered or ALD film isn't made so, and its structure may differ.", "known_errors": "Against PySCF's r²SCAN with all electrons in 11 small molecules, the gradients at In, Ga and Zn were on average 10 to 12% too small with the usual potentials, and 2 to 4% with semicore ones, which free the next s and p shells. With either they were about 4% too small at O, and 3% too large at H. In four cells of amorphous InGaZnO₄, semicore potentials raised In's by 10%, Ga's by 9% and Zn's by 4%. No value here is corrected for that. In five defects' cells with the usual potentials, a cutoff of 600 eV or four k-points moved an element's in r²SCAN by under 1% on average. No larger cell was tried, and no second code has repeated a film.", "lab_check": "Against seven measured couplings of Zn, Ga and O in crystalline oxides and hydroxides, r²SCAN's median miss was 20%, which misses our bar of 15%, LAK's 20% and HSE06's 18%. r²SCAN's were 20 to 26% too small at three Ga, 43% at the one Zn, and up to 17% too large at three O. With semicore potentials, which we tried afterwards, its median miss was 18%. We found none at In or H, or in a film.", "series": "Quadrupole couplings: added H atoms in amorphous In–Ga oxide (In:Ga = 1:2)", "cell": {"name": "cell 7, site 89", "atoms_with_no_defect": "In24 Ga48 O108", "side_Å": 13.11, "film's_density_g/cm³": 5.82}, "charge": "−1", "hydrogen_is": "a hydroxyl", "atoms_within_4_Å_of_the_defect_or_described_below,_by_their_numbers_in_this_cell,_xyz_in_Å": "H 180: 0.00 0.00 0.00; O 89: 0.27 -0.05 0.94; O 144: -1.39 -0.40 -1.22; Ga 70: 2.14 -0.06 0.92; Ga 41: -1.24 0.81 1.92; O 73: 1.36 -1.19 -1.66; O 126: -1.55 1.87 0.37; Ga 44: -1.90 -1.72 0.04; O 120: 2.57 0.97 -0.52; O 115: -2.20 -0.82 1.67; Ga 65: -2.61 1.04 -0.92; O 76: -0.77 -3.15 0.44; In 6: 1.91 0.81 -2.54; O 101: 2.44 -1.84 1.22; In 13: -0.38 -1.58 -2.89; O 95: 0.41 2.28 -2.53; O 163: -0.16 1.22 3.37; In 9: 0.71 -3.05 1.92; O 174: 0.66 3.62 0.22; Ga 55: -1.18 3.65 0.50; O 132: 3.02 0.85 2.28; In 1: -3.89 -2.42 -1.30", "about_this_form": ["Its H is bonded as at charge +1, and metals nearby trap the two further electrons. Except in Ga-rich films with no In, such forms nearly always lie over their site's form at +1 in HSE06, even with the Fermi level at the conduction edge."], "nuclei": [{"nucleus": "²H of atom 180", "is": "a hydroxyl's H", "neighbours_(and_how_many_O_each_metal_has)": "nearest O at 0.982 and 1.89 Å; its O has Ga at 1.87 Å (4 O), Ga at 2.00 Å (5 O)", "C_Q_MHz": {"r²SCAN": 0.241, "LAK": 0.24, "HSE06": 0.242}, "η": {"r²SCAN": 0.1, "LAK": 0.11, "HSE06": 0.1}}, {"nucleus": "¹⁷O of atom 89", "is": "a hydroxyl's O", "neighbours_(and_how_many_O_each_metal_has)": "Ga at 1.87 Å (4 O), Ga at 2.00 Å (5 O); H at 0.982 Å", "from_the_defect_Å": 0.98, "in_the_perfect_film": "Ga at 1.82 Å (4 O), Ga at 1.85 Å (5 O), Ga at 1.95 Å (5 O)", "moved_from_there_Å": 0.2, "in_the_perfect_film_in_r²SCAN": {"C_Q_MHz": 5.43, "η": 0.43}, "C_Q_MHz": {"r²SCAN": 6.59, "LAK": 6.41, "HSE06": 6.74}, "η": {"r²SCAN": 0.67, "LAK": 0.79, "HSE06": 0.64}}, {"nucleus": "¹¹⁵In of atom 1", "is": "a metal with a share of the trapped electrons", "neighbours": "O at 2.10, 2.10 and 2.17 Å; nearest metal Ga at 2.50 Å", "from_the_defect_Å": 4.76, "in_the_perfect_film": "O at 2.11, 2.11, 2.11, 2.18 and 2.24 Å; nearest metal Ga at 2.97 Å", "moved_from_there_Å": 0.3, "s_electrons_gained_in_r²SCAN": 0.21, "in_the_perfect_film_in_r²SCAN": {"C_Q_MHz": -209, "η": 0.62}, "C_Q_MHz": {"r²SCAN": -416, "LAK": -428, "HSE06": -438}, "η": {"r²SCAN": 0.62, "LAK": 0.59, "HSE06": 0.61}}, {"nucleus": "⁷¹Ga of atom 44", "is": "a metal with a share of the trapped electrons", "neighbours": "O at 1.86, 1.88 and 1.90 Å; nearest metal In at 2.50 Å", "from_the_defect_Å": 2.56, "in_the_perfect_film": "O at 1.84, 1.85, 1.91, 2.03 and 2.11 Å; nearest metal Ga at 2.87 Å", "moved_from_there_Å": 1.35, "s_electrons_gained_in_r²SCAN": 0.12, "in_the_perfect_film_in_r²SCAN": {"C_Q_MHz": 14.9, "η": 0.34}, "C_Q_MHz": {"r²SCAN": 13.9, "LAK": 14.3, "HSE06": 14.2}, "η": {"r²SCAN": 0.81, "LAK": 0.87, "HSE06": 0.8}}], "other_atoms_within_4_Å": {"columns": "the atom (and its neighbours), its distance from the defect in Å, C_Q in MHz in the perfect film in r²SCAN, the same here in r²SCAN, LAK and HSE06, and η here in r²SCAN", "rows": ["O 144 (InGa2, was In2Ga2) 1.89 3.23 5.30 5.04 5.51 0.58", "Ga 70 (4 O) 2.33 12.4 -19.1 -19.0 -19.7 0.72", "Ga 41 (5 O) 2.43 12.5 -10.6 -10.8 -11.1 0.79", "O 73 (In2Ga, was InGa2) 2.45 -3.65 -4.99 -4.88 -5.08 0.84", "O 126 (Ga3) 2.46 6.66 6.74 6.37 6.91 0.13", "O 120 (InGa2) 2.79 4.76 4.47 4.12 4.70 0.69", "O 115 (Ga3) 2.88 4.50 5.23 4.94 5.38 0.07", "Ga 65 (4 O) 2.96 -14.8 -11.9 -11.9 -12.5 0.85", "O 76 (InGa2) 3.27 4.04 4.12 3.81 4.28 0.34", "In 6 (6 O, was 5 O) 3.29 311 -213 -212 -227 0.42", "O 101 (InGa2) 3.29 -4.12 4.54 4.21 4.77 0.74", "In 13 (5 O, was 6 O) 3.31 340 332 327 349 0.19", "O 95 (In2Ga) 3.43 4.95 4.77 4.41 5.03 0.66", "O 163 (InGa2) 3.59 5.45 5.52 5.18 5.74 0.60", "In 9 (5 O) 3.67 -258 202 200 212 0.78", "O 174 (InGa2) 3.69 4.29 4.81 4.48 4.99 0.16", "Ga 55 (4 O) 3.87 10.4 9.2 9.4 9.8 0.41", "O 132 (InGa2) 3.87 4.49 4.46 4.16 4.67 0.87"]}, "run_times": ["r²SCAN ground state, with core levels and field gradients, in VASP, 2 runs (180 to 181 atoms): 566 to 724 s each on 16 vCPUs (Intel Xeon).", "LAK ground state, with core levels and field gradients, in VASP (181 atoms): 852 s on 16 vCPUs (Intel Xeon).", "HSE06 ground state, with core levels and field gradients, in VASP (181 atoms): 3,302 s on 16 vCPUs (AMD EPYC)."]}